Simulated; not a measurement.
{"formula": "MoSi2", "space_group": "P6_222", "property": "second-order optical susceptibility", "method": {"name": "the symmetry of the structure as r²SCAN relaxed it, within 0.03 Å", "program": "dft", "known_error": "It is exact for that structure, but the relaxation can lose a weak distortion, and can't find one that the starting structure's symmetry forbids."}, "notes": ["It is zero at low frequency, since the point group allows only d₁₄ = −d₂₅, which Kleinman's symmetry forbids there. At higher frequencies d₁₄ needn't be zero.", "The remaining notes are on the crystal's structure and ground state.", "A real form can lie above another if it is made at high pressure or temperature. DFT can also misrank two forms, as r²SCAN puts rutile above anatase, and hcp Co above bcc.", "In an intermetallic compound, boride, carbide or silicide of a transition metal, the gap in r²SCAN can be too wide as well as too narrow."], "structure": {"cell": {"a": 4.584, "c": 6.577}, "sites": [["Mo", "3c", 0.5, 0, 0], ["Si", "6i", 0.1639, 0.3278, 0]], "relaxed_in": "r²SCAN", "starting_structure": "a calculated one from the Materials Project"}, "values": {"powder_d_pm_per_V": 0.0, "largest_d_with_pump_and_harmonic_polarised_alike_pm_per_V": 0.0}, "ground_state": {"method": "r²SCAN", "program": "dft", "energy_above_hull_meV_per_atom": 30, "magnetic_order": "none"}, "notes_on_the_results": {"notes": ["The remaining notes are on the crystal's structure and ground state.", "The crystal lies 30 meV per atom above another structure of this formula, a measured one (COD 1010282) in space group I4/mmm."]}}